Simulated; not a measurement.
{"formula": "Ba2Pu2O7", "space_group": "Imma", "property": "electric field gradients and quadrupole couplings", "method": {"name": "r²SCAN+U (U = 1 eV on Pu)", "program": "dft", "known_error": "In our tests on 74 crystals, none a known magnet or with a U, 83 quadrupole couplings lay typically 10% from the measured ones, but small ones can be far off, and in four salts with nearly degenerate d orbitals Fe's Mössbauer splittings were mostly 1.6 to 3 times too large."}, "notes": ["The gradients are for atoms at rest. Vzz is the tensor's principal value of largest size. A coupling is the size of eQVzz/h, for the isotope's tabulated quadrupole moment Q (Stone, IAEA, INDC(NDS)-0833, 2021). A site's number counts its element's sites in the structure's order.", "Spin–orbit coupling is left out, which can move the gradients at and beside Pu. In our tests it moved some heavy elements' by next to nothing, and Bi's in Bi₂Se₃ by over half.", "The gradients are those of the magnetic state, whose order, uneven filling of the orbitals or slight distortion can give a site a gradient or an asymmetry that the structure's symmetry forbids. Where it makes a site's atoms differ, the largest is given. An NQR line leaves out the hyperfine field of that order, which would split it.", "The remaining notes are on the crystal's structure and ground state.", "r²SCAN+U can choose the wrong magnetic order, or give one to a crystal that really has none."], "caution": "Some of these results are doubtful; see the notes after them.", "values": {"sites": {"Ba1": {"Vzz_1e21_V_per_m2": 12.8, "asymmetry": 0.52, "isotope": "137Ba", "quadrupole_coupling_size_MHz": 72.9, "highest_NQR_line_MHz": 38.1}, "Ba2": {"Vzz_1e21_V_per_m2": 14.8, "asymmetry": 0.46, "isotope": "137Ba", "quadrupole_coupling_size_MHz": 84.5, "highest_NQR_line_MHz": 43.7}, "Pu1": {"Vzz_1e21_V_per_m2": null}, "Pu2": {"Vzz_1e21_V_per_m2": null}, "O1": {"Vzz_1e21_V_per_m2": 2.34, "asymmetry": 0.34, "Vzz_axis": "along a", "isotope": "17O", "quadrupole_coupling_size_MHz": 1.45, "highest_NQR_line_MHz": 0.426}, "O2": {"Vzz_1e21_V_per_m2": 4.21, "asymmetry": 0.08, "Vzz_axis": "towards a neighbouring Pu", "isotope": "17O", "quadrupole_coupling_size_MHz": 2.61, "highest_NQR_line_MHz": 0.781}, "O3": {"Vzz_1e21_V_per_m2": 3.01, "asymmetry": 0.94, "Vzz_axis": "at 13° to its shortest bond (to Pu)", "isotope": "17O", "quadrupole_coupling_size_MHz": 1.86, "highest_NQR_line_MHz": 0.498}}}, "structure": {"cell": {"a": 8.15, "b": 11.232, "c": 8.161}, "sites": [["Ba", "4a", 0, 0, 0], ["Ba", "4c", 0.25, 0.25, 0.25], ["Pu", "4b", 0, 0, 0.5], ["Pu", "4d", 0.25, 0.25, 0.75], ["O", "4e", 0, 0.25, 0.8407], ["O", "8h", 0, 0.0931, 0.2863], ["O", "16j", 0.2061, 0.1189, 0.5664]], "relaxed_in": "r²SCAN+U (U = 1 eV on Pu)", "starting_structure": "a calculated one from the Alexandria database"}, "ground_state": {"method": "r²SCAN+U", "program": "dft", "energy_above_hull_meV_per_atom": 7, "magnetic_order": "ferromagnetic"}, "notes_on_the_results": {"notes": ["In 10²¹ V/m², Vzz comes out as +50.0 (asymmetry 0.29) at Pu1 and −25.2 (asymmetry 0.56) at Pu2. That isn't given as a value, since the f shell may be partly filled, and this calculation can't be relied on for which of its orbitals are filled.", "By Löwdin's projections, O1's p orbital along the axis of Vzz holds 1.52 electrons, and the two across it 1.63 each on average; O2's p orbital along the axis of Vzz holds 1.51 electrons, and the two across it 1.65 each on average; O3's p orbital along the axis of Vzz holds 1.52 electrons, and the two across it 1.64 each on average. These counts move charge from anions to cations, so they compare only between sites with like neighbours, and to about 0.03 electron. In our tests an imbalance of under 0.2 electron followed the gradient poorly.", "Where the asymmetry is near 1, Vzz's sign and axis say little.", "The remaining notes are on the crystal's structure and ground state.", "The ground state's moments on plutonium are the spins alone, without the orbital moments that spin–orbit coupling brings. The real moments on plutonium, and their order, may be quite different, or they may vanish.", "The electrons with a U may settle in several states, and this is the lowest that a search found in this cell."]}, "run_times": {"this_property": ["r²SCAN+U single point with electric field gradients (22 atoms, 128 k-points, spin-polarised): 35 s on 16 vCPUs (AMD EPYC).", "r²SCAN+U single point (22 atoms, 128 k-points, spin-polarised): 80 s on 16 vCPUs (Intel Xeon).", "Together these used 31 vCPU-minutes."]}}